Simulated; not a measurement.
{"formula": "BaScF5", "space_group": "Immm", "property": "elastic stiffness", "method": {"name": "r²SCAN, from the stresses under strains of about 1% with the atoms relaxed, at 0 K", "program": "dft", "known_error": "In our tests of r²SCAN on semiconductors and insulators without moments, the bulk modulus was typically 6% from the measured one (167 crystals), and the shear modulus 4%, mostly too high (57)."}, "notes": ["The constants are the independent ones, in Voigt's notation, with x along a and y in the plane of a and b.", "The first three moduli are a polycrystal's, as Hill's means of Reuss's and Voigt's bounds, and they give the sound speeds and the Debye temperature. The hydrostatic bulk modulus is a single crystal's, in the limit of zero pressure. The minimum conductivity is Cahill's estimate of what vibrations alone would carry in the same solid fully disordered, at high temperature, and isn't the crystal's.", "An elastically stable crystal can still have unstable vibrations.", "The remaining notes are on the crystal's structure and ground state.", "The gap of a halide in r²SCAN is typically 25 to 35% too narrow, by our tests."], "caution": "Some of these results are doubtful; see the notes after them.", "structure": {"cell": {"a": 4.168, "b": 7.228, "c": 9.025}, "sites": [["Ba", "2a", 0, 0, 0], ["Sc", "2c", 0.5, 0.5, 0], ["F", "2d", 0.5, 0, 0.5], ["F", "4h", 0, 0.2807, 0.5], ["F", "4i", 0, 0, 0.2812]], "relaxed_in": "r²SCAN", "starting_structure": "a calculated one from the Alexandria database"}, "values": {"bulk_modulus_GPa": 59.2, "shear_modulus_GPa": 19.0, "young_modulus_GPa": 51.5, "poisson_ratio": 0.36, "elastically_stable": true, "elastic_constants_GPa": {"C11": 139, "C12": 54.1, "C13": 5.6, "C22": 84.3, "C23": 11.7, "C33": 181, "C44": 5.2, "C55": 2.5, "C66": 34.2}, "density_g_per_cm3": 3.39, "hydrostatic_bulk_modulus_GPa": 57.8, "bulk_modulus_bounds_GPa": [57.8, 60.7], "shear_modulus_bounds_GPa": [7.4, 30.5], "universal_anisotropy_index": 16, "bulk_over_shear_modulus": 3.12, "young_moduli_along_x_y_z_GPa": [104, 62.7, 179], "linear_compressibilities_along_x_y_z_per_TPa": [3.53, 8.92, 4.85], "longitudinal_sound_speed_km_per_s": 5.0, "transverse_sound_speed_km_per_s": 2.37, "mean_sound_speed_km_per_s": 2.66, "debye_temperature_K": 295, "minimum_lattice_thermal_conductivity_W_per_m_K": 0.75}, "ground_state": {"method": "r²SCAN", "program": "dft", "energy_above_hull_meV_per_atom": 84, "magnetic_order": "none"}, "notes_on_the_results": {"notes": ["The crystal is so anisotropic that its polycrystal's shear modulus, and what follows from that, is only a rough guide.", "The remaining notes are on the crystal's structure and ground state.", "Another structure of this formula, one built by analogy with a form of BaYF₅, in space group C2/c, lies 52 meV per atom below the crystal."]}, "run_times": {"this_property": ["r²SCAN relaxation in a fixed cell for the elastic constants, 7 runs (7 atoms, 144 k-points): from 7 s (2 steps) to 18 s (6 steps) on 4 vCPUs (Intel Xeon), summing to 99 s."]}}